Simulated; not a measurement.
{"formula": "Sc5Pt3", "space_group": "P6_3/mcm", "property": "optical response and colour of a metal", "method": {"name": "r²SCAN", "program": "dft", "known_error": "In our tests on 21 metals, its reflectance near 633 nm missed the measured one by 4 percentage points in the median, but by 19 to 28 in copper, TiN and AuAl₂, and in an earlier test by 38 in VN."}, "notes": ["The spectrum is that of independent particles, without local fields or spin–orbit coupling. The free electrons' damping isn't calculated, but taken as 0.1 eV. The transitions between bands are smeared by 0.1 eV, and their lifetimes, which would smooth peaks and dips, are left out.", "A reflectance is a flat surface's at normal incidence, and the colour is that of its mirror reflection in daylight. They and ε are means over polarisations. The film is free-standing and has that mean ε, and the sunlight is AM1.5G. The sphere is far smaller than the wavelength, and a value for a range is a mean over photon energy. The dip is the lowest clear local minimum from 390 to 750 nm, and its place is only rough.", "The lowest plasmon is taken as the first energy at which ε₁ rises through zero with an ε₂ under 2, or under 5 if that zero is sharp. The strongest peak of energy loss can lie far higher. Over 8 eV ε₁ often grazes zero, so the plasmon can be many eV wide, and another zero could have counted. Its energy hasn't been tested against measurement."], "structure": {"cell": {"a": 8.009, "c": 5.588}, "sites": [["Sc", "4d", "1/3", "2/3", 0], ["Sc", "6g", 0.2431, 0, 0.25], ["Pt", "6g", 0.6034, 0, 0.25]], "relaxed_in": "r²SCAN", "starting_structure": "a calculated one, made by putting other elements into a structure from the Materials Project or the Crystallography Open Database and relaxing it with the learned potential PET-OMat"}, "values": {"unscreened_plasma_energy_of_free_electrons_eV": 2.42, "least_unscreened_plasma_energy_over_polarisations_eV": 1.98, "polarisation_of_plasmon_and_onset": "along c", "lowest_plasmon_eV": 10.9, "interband_onset_eV": null, "reflectance_percent": {"450 nm": 44, "550 nm": 53, "633 nm": 61, "650 nm": 61}, "permittivity_at_633_nm": {"ε1": -6.9, "ε2": 20}, "dip_in_reflectance": {"wavelength_nm": 390, "reflectance_percent": 35}, "interband_ε2": {"0.5 eV": 84, "0.75 eV": 60, "1 eV": 33, "1.25 eV": 27, "1.5 eV": 32, "2 eV": 18, "3 eV": 8.9, "5 eV": 9.6}, "plasmonic_quality_−ε1/ε2_at_633_nm": 0.35, "colour_CIELAB": {"L*": 78, "a*": 4, "b*": 12, "C*": 12}, "sunlight_absorbed_by_an_opaque_piece_percent": 42, "daylight_through_a_10_nm_film_percent": 31, "width_of_hyperbolic_range_eV": 0.0, "absorption_of_a_small_sphere_in_water_um2_per_um3": {"400 to 700 nm": 20, "700 to 1350 nm": 4.7}, "mean_interband_ε2_from_800_to_2500_nm": 44}, "ground_state": {"method": "r²SCAN", "program": "dft", "energy_above_hull_meV_per_atom": 29, "magnetic_order": "none"}, "notes_on_the_results": {"notes": ["The free electrons' plasma energy is 2.42 eV (2.0 across c and 3.1 along c). The plasmon is given for light polarised along c, where the crystal conducts best. That polarisation's ε₁ first rises through zero at 0.87 eV, but with an ε₂ of 26 that is too damped to count as a plasmon. The lowest zero that is sharp, or has little loss, is the plasmon at 10.90 eV.", "Up to 8 eV, the mean ε₂ of the transitions between bands has a local peak of 14 at 3.9 eV. For light polarised along c, the ε₂ of the transitions between bands is already over 1 at 0.3 eV, the lowest energy that is looked at, so no onset is given. A clear window, in which it stays under 1 just above the plasmon, is looked for only where the plasmon lies under 5 eV.", "At 633 nm, depending on the polarisation, it reflects 62% across c and 59% along c, a contrast of 3 points.", "Between 0.5 and 5 eV, a small sphere of it in water absorbs with its most prominent peak at 2.92 eV, where its cross-section for each volume is 28 μm² per μm³ and ε is 1.4 + 8.3i for the polarisation that absorbs most. By 5 eV that cross-section has risen further, to 56. The sphere's plasmon needs ε₁ near −3.5 and a small ε₂.", "From 3.36 eV to 4.32 eV, ε₁ is negative for one polarisation and positive for another, and that is the widest of several such stretches. But to count as hyperbolic it has to be larger in size than ε₂ in both, and no such range is 0.05 eV wide. Within that stretch it comes nearest at 3.64 eV, where ε is 6.2 + 12i across c and −3.4 + 13i along c."]}, "run_times": {"this_property": ["r²SCAN single point with independent-particle optics (16 atoms, 288 k-points, 281 bands, k·p interpolation between the k-points): 5.2 min on 4 vCPUs (Intel Xeon)."]}}